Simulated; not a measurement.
{"formula": "MnP3O9", "space_group": "P-1", "property": "orbital make-up of the electronic states", "method": {"name": "r²SCAN+U (U = 1.7 eV on Mn), with Löwdin's projections of the states", "program": "our DFT code", "known_error": "In our tests on eleven compounds of Cr to Ni, VASP's U, which acts on other orbitals than our DFT code's, gave the d states 1 to 9 points more of the valence edge, in one made the lowest empty state another band's, and moved the d states' centre up by up to 0.4 eV and the anion's p down by up to 0.6 in the five where those were compared, while another choice of orbitals often changes a share by 10 to 60% of itself."}, "notes": ["Our DFT code projects the states on free atoms' orbitals, made orthogonal by Löwdin's method, and our own script averages over energy, so counts and shares are approximate.", "A shell's centre is the mean energy of the middle 80% of its filled states, over all its element's atoms, and its marks are the means around their 10% and 90% points. Its count includes its share of the bonds, so a formally empty shell has one too.", "Energies are from the valence-band top, and states are counted down to −12 eV. A shell may have gaps between its marks, so its centre is a mean and needn't be a level. Weight in a distant band can pull a mark far out, and the centre too.", "The U lowers the filled states of the shell that it acts on and raises the empty ones, so these figures depend on its size.", "The shares of the highest filled and the lowest empty state are means over any states that are degenerate with them. Those within 0.3 eV can differ, since a flatter band nearby can outweigh that state.", "The rest of the states lies in shells that aren't named, such as most elements' outer s, or in no orbital, as between the atoms. Most metals' empty p shells aren't projected on, so their neighbours' counts and shares take in part of that weight.", "The remaining notes are on the crystal's structure and ground state.", "In our tests on oxides, the gap in r²SCAN with a U missed measured ones by 0.5 eV on average, and was about as often too wide as too narrow.", "r²SCAN+U can choose the wrong magnetic order, or give one to a crystal that really has none."], "caution": "Some of these results are doubtful; see the notes after them.", "structure": {"cell": {"a": 6.936, "b": 7.1, "c": 6.87, "alpha": 85.65, "beta": 89.4, "gamma": 73.91}, "sites": [["Mn", "2i", 0.0867, 0.1371, 0.1551], ["P", "2i", 0.0193, 0.2272, 0.648], ["P", "2i", 0.2388, 0.4483, 0.8732], ["P", "2i", 0.3969, 0.7567, 0.3252], ["O", "2i", 0.0621, 0.0678, 0.8165], ["O", "2i", 0.0832, 0.1677, 0.4516], ["O", "2i", 0.1175, 0.3942, 0.7005], ["O", "2i", 0.1641, 0.6663, 0.8889], ["O", "2i", 0.2117, 0.6597, 0.3486], ["O", "2i", 0.2275, 0.3226, 0.0555], ["O", "2i", 0.3268, 0.9362, 0.1796], ["O", "2i", 0.4902, 0.7671, 0.5106], ["O", "2i", 0.4609, 0.4075, 0.8049]], "relaxed_in": "r²SCAN+U (U = 1.7 eV on Mn)", "starting_structure": "a calculated one from the Materials Project"}, "values": {"filled_shells": {"Mn 3d": {"electrons_per_atom": 4.8, "centre_eV": -3.45, "lower_mark_eV": -6.3, "upper_mark_eV": -0.8}, "P 3p": {"electrons_per_atom": 1.1, "centre_eV": -6.18, "lower_mark_eV": -10.5, "upper_mark_eV": -1.9}, "O 2p": {"electrons_per_atom": 5.0, "centre_eV": -3.53, "lower_mark_eV": -7.8, "upper_mark_eV": -0.8}}, "shares_within_0.3_eV_of_the_valence_band_top_percent": {"O 2p": 85, "Mn 3d": 10, "P 3p": 2, "the rest": 3}, "shares_within_0.3_eV_of_the_conduction_band_bottom_percent": {"Mn 3d": 58, "O 2p": 30, "P 3p": 2, "the rest": 9}, "shares_of_the_highest_filled_state_percent": {"O 2p": 91, "Mn 3d": 4, "P 3p": 2, "the rest": 2}, "shares_of_the_lowest_empty_state_percent": {"Mn 3d": 59, "O 2p": 28, "P 3p": 2, "the rest": 10}}, "ground_state": {"method": "r²SCAN+U", "program": "our DFT code", "energy_above_hull_meV_per_atom": 52, "magnetic_order": "antiferromagnetic"}, "notes_on_the_results": {"notes": ["What a shell has below the lowest energy that is counted, as in the 2s bands of N, O and F, is left out, so its count can be short. That limit may run through a band here, so the marks and centres of P 3p may depend on it.", "The remaining notes are on the crystal's structure and ground state.", "The crystal lies 52 meV per atom above another structure of this formula, one from the Materials Project in space group Pccn.", "The electrons with a U may settle in several states, and this is the lowest that a search found in this cell."]}, "run_times": {"this_property": ["Our DFT code, r²SCAN+U single point with density of states (52 atoms, 36 k-points, 392-point k-mesh for the density of states, spin-polarised): 10 min on 16 vCPUs (Intel Xeon)."]}}